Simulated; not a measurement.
{"formula": "Fe4Al13", "space_group": "C2/m", "property": "relaxed structure and ground state", "method": {"name": "PBEsol", "program": "dft", "in_general": "The crystal is relaxed with density functional theory in a plane-wave PAW code, using PBEsol, a GGA functional, with spin. DFT starts from a learned potential's guess (PET-MAD or PET-OMat) where that lies near the starting structure, and from the starting structure too where the guess goes far. A few collinear magnetic orders are tried wherever a moment survives, and the relaxation keeps the starting symmetry unless such an order lowers it. All this is at 0 K, for perfectly ordered crystals, without zero-point energy, spin–orbit coupling, a Hubbard U or long-range dispersion forces."}, "values": {"volume_Å3_per_atom": 14.04, "density_g_per_cm3": 3.99, "formation_energy_eV_per_atom": -0.331, "band_gap_eV": 0.0, "magnetic_order": "none"}, "structure": {"cell": {"a": 15.312, "b": 7.96, "c": 12.33, "beta": 107.67}, "sites": [["Fe", "4i", 0.0978, 0, 0.5148], ["Fe", "4i", 0.0986, 0, 0.8763], ["Fe", "4i", 0.4094, 0, 0.5123], ["Fe", "4i", 0.4148, 0, 0.117], ["Fe", "8j", 0.1803, 0.2939, 0.2222], ["Al", "2a", 0, 0, 0], ["Al", "4h", 0, 0.2498, 0.5], ["Al", "4i", 0.0213, 0, 0.6699], ["Al", "4i", 0.1768, 0, 0.2191], ["Al", "4i", 0.1952, 0, 0.7275], ["Al", "4i", 0.2592, 0, 0.5393], ["Al", "4i", 0.263, 0, 0.9639], ["Al", "4i", 0.4125, 0, 0.7118], ["Al", "4i", 0.4263, 0, 0.9198], ["Al", "4i", 0.4353, 0, 0.3271], ["Al", "8j", 0.0077, 0.2334, 0.1698], ["Al", "8j", 0.132, 0.2117, 0.3904], ["Al", "8j", 0.137, 0.2183, 0.0221], ["Al", "8j", 0.1781, 0.2809, 0.8345], ["Al", "8j", 0.1854, 0.2828, 0.6107]], "relaxed_in": "PBEsol", "starting_structure": "a calculated one from the Materials Project", "before_relaxation": {"space_group": "C2/m", "cell": {"a": 15.302, "b": 7.987, "c": 12.301, "beta": 107.75}, "sites": [["Fe", "4i", 0.0967, 0, 0.5145], ["Fe", "4i", 0.0979, 0, 0.8763], ["Fe", "4i", 0.4092, 0, 0.5121], ["Fe", "4i", 0.4154, 0, 0.118], ["Fe", "8j", 0.1806, 0.2944, 0.2231], ["Al", "2a", 0, 0, 0], ["Al", "4h", 0, 0.251, 0.5], ["Al", "4i", 0.0206, 0, 0.6709], ["Al", "4i", 0.1748, 0, 0.2184], ["Al", "4i", 0.1942, 0, 0.7283], ["Al", "4i", 0.2599, 0, 0.544], ["Al", "4i", 0.263, 0, 0.9627], ["Al", "4i", 0.4147, 0, 0.7135], ["Al", "4i", 0.426, 0, 0.9202], ["Al", "4i", 0.434, 0, 0.3266], ["Al", "8j", 0.0072, 0.2342, 0.1689], ["Al", "8j", 0.1318, 0.2133, 0.3906], ["Al", "8j", 0.1376, 0.2186, 0.0223], ["Al", "8j", 0.1778, 0.2797, 0.8352], ["Al", "8j", 0.1853, 0.2827, 0.6111]]}}, "notes_on_the_results": {"notes": ["Relaxed Fe₄Al₁₃: space group C2/m, 51 atoms in the primitive cell, 14.04 Å³ per atom, 3.99 g/cm³", "Neighbours: Fe1 and Fe3 have 10 Al at 2.40 to 2.75 Å and 1 Fe at 2.88 to 2.90 Å. Fe2 has 10 Al at 2.42 to 2.68 Å. Fe4 has 11 Al at 2.44 to 2.84 Å. Fe5 has 9 Al at 2.34 to 2.59 Å. Al1 has 2 Fe at 2.45 Å and 8 Al (4 at 2.67 and 4 at 2.78 Å). Al2 has 4 Fe at 2.46 Å and 8 Al at 2.76 to 2.87 Å. Al3 has 3 Fe (1 at 2.45, 1 at 2.46 and 1 at 2.53 Å) and 7 Al at 2.54 to 2.84 Å. Al4, Al6 and Al7 have 2 Fe at 2.34 to 2.51 Å and 10 Al at 2.65 to 3.09 Å. Al5 and Al9 have 4 Fe at 2.45 to 2.68 Å and 7 Al at 2.51 to 2.78 Å. Al8 has 4 Fe (1 at 2.45, 2 at 2.46 and 1 at 2.84 Å) and 7 Al at 2.51 to 2.65 Å. Al10 has 3 Fe (1 at 2.43, 1 at 2.51 and 1 at 2.59 Å) and 7 Al at 2.52 to 2.87 Å. Al11 has 3 Fe (1 at 2.42, 1 at 2.53 and 1 at 2.57 Å) and 9 Al at 2.65 to 3.09 Å. Al12, Al14 and Al15 have 3 Fe at 2.44 to 2.75 Å and 9 Al at 2.61 to 3.05 Å. Al13 has 3 Fe (1 at 2.43, 1 at 2.44 and 1 at 2.79 Å) and 9 Al at 2.62 to 3.07 Å.", "Formation energy: −0.331 eV per atom, from hcp Fe (space group P6_3/mmc, antiferromagnetic in PBEsol, unlike the real metal; PBEsol puts this form 37 meV per atom lower than bcc Fe) and fcc Al (space group Fm-3m).", "Magnetism: no moments. No lower state came from starting with parallel or opposed spins.", "Band gap (PBEsol): none, so it is a metal. The density of states at the Fermi level, averaged over about 0.1 eV, is 0.33 per eV per atom."]}, "run_times": {"this_calculation": ["The learned potential PET-OMat, first guess at the structure, which DFT may not use (51 atoms): 12 s on 4 vCPUs (AMD EPYC).", "PBEsol single point, 32 runs: from 13 s (51 atoms, 60 k-points, light settings) to 95 s (51 atoms, 64 k-points, spin-polarised, light settings) on 16 vCPUs, summing to 22 min.", "PBEsol relaxation (51 atoms, 72 k-points, 5 steps): 42 s on 16 vCPUs (AMD EPYC).", "PBEsol single point with band energies (51 atoms, 72 k-points, bands at 112 k-points): 43 s on 16 vCPUs (AMD EPYC).", "Together these used 6.3 vCPU-hours."]}}